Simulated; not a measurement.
{"formula": "Cu2CoSnS4", "space_group": "I-42m", "property": "the electronic and static permittivities, Born charges and optical vibrations at Γ", "method": {"name": "the dielectric response, starting from the crystal as relaxed in HSEsol", "program": "Our DFT code and perhaps", "as_run": ["Our DFT code calculated the response to a field and the vibrations at Γ by perturbation theory in HSEsol, for the relaxed crystal, in its magnetic order and averaged over that order's domains. The force constants come from a coarser k-mesh than usual, on which soft polar vibrations come out too soft."], "in_general": "Perturbation theory gives the electronic permittivity and, except in most magnets, the Born charges. Where it can't take the ground state's functional, another stands in. Harmonic vibrations give the ions' part. Against measurements, r²SCAN's electronic permittivity was typically 5% off (HSE06's 2%), at worst 31% high or 66% low, and the top frequency 3%. Across 120 crystals, r²SCAN's static permittivity was typically 4% off below 20, and 21% above. Our DFT code gives the electrons' response and force constants. A repeat uses VASP. Our own scripts take slopes where runs give only forces or Berry phases, impose symmetry and sum rules, find the modes, and apply Gonze and Lee's formulas."}, "notes": ["Our DFT code calculated the response to a field and the vibrations at Γ by perturbation theory in HSEsol, for the relaxed crystal, in its magnetic order and averaged over that order's domains. The force constants come from a coarser k-mesh than usual, on which soft polar vibrations come out too soft."], "caution": "Some of these results are doubtful; see the notes after them.", "values": {"electronic_permittivity": null, "static_permittivity": null, "refractive_index": null, "birefringence": null, "lowest_optical_vibration_at_Γ_in_cm⁻¹": null, "highest_vibration_at_Γ_without_the_longitudinal_shift_in_cm⁻¹": null, "highest_vibration_at_Γ_with_the_longitudinal_shift_in_cm⁻¹": null}, "structure": {"cell": {"a": 5.352, "c": 10.718}, "sites": [["Cu", "4d", 0, 0.5, 0.25], ["Co", "2a", 0, 0, 0], ["Sn", "2b", 0, 0, 0.5], ["S", "8i", 0.2407, 0.2407, 0.1304]], "relaxed_in": "HSEsol", "starting_structure": "a measured one from the Crystallography Open Database"}, "notes_on_the_results": {"notes": ["This tool's values are printed only as calculated, and are too unsure to count as results. The response to a field didn't converge with the k-points of our usual mesh, and a run on a finer one gave no result.", "Electronic permittivity ε∞, with the ions held: 7.13 in the plane of a and b and 7.30 along c, with a mean of 7.19. Well below the gap and above the vibrations, the mean gives a refractive index of 2.681, and the birefringence is 0.030, with the higher index for a field along c.", "Born charges in e, as means over directions: Cu +0.66, Co +1.58 (principal values +1.19, +1.77 and +1.77), Sn +3.19, S −1.52 (principal values −2.16, −1.36 and −1.05).", "Static permittivity, with the ions free and the cell held: 9.17 in the plane of a and b and 8.62 along c, with a mean of 8.99. Of the 1.80 that the ions add to the mean, 0.48 comes from the vibration at 261 cm⁻¹ (kinetic energy 74% S and 22% Cu), 0.40 from that at 353 cm⁻¹ (82% S and 17% Sn) and 0.28 from that at 332 cm⁻¹ (59% S and 30% Co). The lowest vibration that adds 0.1 or more is at 83 cm⁻¹ (48% Cu, 24% Sn, 17% S and 11% Co), and adds 0.14. The polar vibrations' mean frequency, weighted by what each adds and taken over inverse squares, is 190 cm⁻¹.", "Optical vibrations at Γ, without the longitudinal shift, in cm⁻¹: 83* (×2), 89, 110* (×2), 113*, 161*, 177* (×2), 261* (×2), 283, 308, 313, 317* (×2), 332*, 337, 353* (×2), 366*. Those marked * are infrared-active. The lowest one's kinetic energy is 48% Cu, 24% Sn, 17% S and 11% Co, and the highest one's 85% S and 11% Sn. With the field that a long polar wave brings, the highest frequency in any direction is 372 cm⁻¹, and that vibration's kinetic energy is 78% S and 17% Sn."], "on_the_method": {"caveats": ["This tool's values are printed only as calculated, and are too unsure to count as results."]}}, "run_times": {"this_calculation": ["Our DFT code, HSEsol DFPT Γ-point phonons with their ground state (16 atoms, 15 k-points, spin-polarised): 5.6 h on 32 vCPUs (Intel Xeon).", "Our DFT code, HSEsol single point (16 atoms, 30 k-points, spin-polarised): 10 min on 16 vCPUs (Intel Xeon).", "Our DFT code, HSEsol DFPT permittivity and Born charges with their ground state (16 atoms, 30 k-points, spin-polarised): 60 min on 32 vCPUs (Intel Xeon).", "Our DFT code, HSEsol DFPT permittivity and Born charges with their ground state, unfinished (16 atoms, 135 k-points, spin-polarised): 11 h on 32 vCPUs (AMD EPYC).", "Together these used 555 vCPU-hours."]}}